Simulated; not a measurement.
{"formula": "Cs8Au5I", "space_group": "I-4", "property": "relaxed structure and formation energy", "method": {"name": "r²SCAN", "program": "our DFT code", "known_error": "On alloys and other crystals with few anions or none in our tests, it missed measured formation enthalpies by 0.05 eV per atom and volumes by 1.5% on average. Its competing phases and elements may have used any of our builds. Put on one zero, their energies agreed within 0.13 meV per atom in nine of ten, but about one magnetic run in fifty ended in another state."}, "notes": ["A learned potential took the relaxation's first steps, and DFT finished it. No distortion of lower symmetry was looked for, except any that an order of spins or orbitals brings, so the crystal may be unstable against one.", "The values with spin–orbit coupling rest on a further run, with no atom moved. All the others leave it out. In our tests on six compounds, our DFT code and VASP differed by 0.01 eV per atom on average in the coupling's effect on the formation energy.", "The hull is built from a list of measured and predicted phases of these elements, in the same method. Most of those were relaxed by a learned potential and then loosely by DFT, which in a few left the potential's cell as it was.", "In our tests the cohesive energies of 22 transition metals missed by 0.4 eV per atom on average, and a compound carries its elements' errors in proportion.", "The states at the Fermi level are averaged over about 0.1 eV.", "A label such as Cs1 counts that element's sites, in the structure's order.", "The formation energy is relative to bcc Cs, fcc Au and solid I₂.", "Our list of phases has no other structure of this formula, so none was compared."], "structure": {"cell": {"a": 10.976, "c": 10.87}, "sites": [["Cs", "8g", 0.0757, 0.3201, 0.9413], ["Cs", "8g", 0.0744, 0.1669, 0.3004], ["Au", "2a", 0, 0, 0], ["Au", "8g", 0.1298, 0.2498, 0.619], ["I", "2c", 0, 0.5, 0.25]], "relaxed_in": "r²SCAN", "before_relaxation": {"source": "a calculated one from the Alexandria database", "space_group": "I-4", "cell": {"a": 11.173, "c": 11.058}, "sites": [["Cs", "8g", 0.0713, 0.3174, 0.94], ["Cs", "8g", 0.0722, 0.1707, 0.304], ["Au", "2a", 0, 0, 0], ["Au", "8g", 0.1291, 0.2489, 0.6204], ["I", "2c", 0, 0.5, 0.25]]}}, "values": {"formation_energy_eV_per_atom": -0.498, "energy_above_hull_meV_per_atom": 26, "cohesive_energy_eV_per_atom": 2.2, "band_gap_eV": 0.0, "states_at_fermi_level_per_eV_per_atom": 0.84, "unenhanced_sommerfeld_coefficient_mJ_per_K2_per_mol_of_atoms": 1.98, "density_g_per_cm3": 5.52, "volume_Å3_per_atom": 46.77, "magnetic_order": "none", "formation_energy_with_spin_orbit_eV_per_atom": -0.461, "band_gap_with_spin_orbit_eV": 0.0, "states_at_fermi_level_with_spin_orbit_per_eV_per_atom": 0.84, "dimensions_of_bonding": 3, "is_polar": false, "nearest_neighbours_Å": {"Cs–Au": 3.63, "Cs–I": 3.79}, "neighbours": {"Cs1": "5 Au at 3.64 to 3.96 Å, 1 I at 3.98 Å and 3 Cs (1 at 4.14, 1 at 4.25 and 1 at 4.28 Å)", "Cs2": "5 Au at 3.63 to 3.91 Å, 1 I at 3.79 Å and 3 Cs (1 at 4.01, 1 at 4.14 and 1 at 4.25 Å)", "Au1": "8 Cs (4 at 3.67 and 4 at 3.83 Å)", "Au2": "8 Cs at 3.63 to 3.96 Å", "I": "8 Cs (4 at 3.79 and 4 at 3.98 Å)"}, "lowest_mixture_of_other_formulas": [{"formula": "Cs5Au4", "space_group": "Pnma", "share_of_atoms": 0.804, "formation_energy_eV_per_atom": -0.335, "structure_is_by_analogy": true}, {"formula": "CsI", "space_group": "Pm-3m", "share_of_atoms": 0.143, "formation_energy_eV_per_atom": -1.78, "structure_is_from": "the Materials Project"}, {"formula": "Cs", "share_of_atoms": 0.054}], "energy_above_that_mixture_meV_per_atom": 26}, "notes_on_the_results": {"notes": ["The relaxed crystal is itself among the listed phases, one from Alexandria.", "No lower state came from starting with parallel spins.", "Its Fermi level lies about 0.2 eV above a gap of about 3.0 eV, with 2 electrons between them for every 14 atoms."]}, "run_times": {"relaxation_and_ground_state": ["The learned potential PET-MAD, first guess at the structure, which DFT may not use (14 atoms): 12 s on 4 vCPUs (Intel Xeon).", "Our DFT code, r²SCAN single point, 2 runs (14 atoms): 9 s (4×4×4 k-mesh, light settings) and 86 s (3×3×3 k-mesh, spin-polarised) on 4 vCPUs.", "Our DFT code, r²SCAN single point, 2 runs (14 atoms, 4×4×4 k-mesh, spin-polarised, light settings): 10 to 33 s each on 16 vCPUs (Intel Xeon).", "Our DFT code, r²SCAN relaxation, 2 runs (14 atoms): 18 s (4×4×4 k-mesh, 6 steps) and 21 s (192 k-points, 2 steps) on 16 vCPUs (Intel Xeon).", "Our DFT code, r²SCAN single point with band energies (14 atoms, 72 k-points, bands at 77 k-points): 49 s on 16 vCPUs (Intel Xeon).", "Our DFT code, r²SCAN single point with density of states (14 atoms, 3×3×3 k-mesh, 6×6×6 k-mesh for the density of states): 35 s on 16 vCPUs (Intel Xeon).", "Our DFT code, r²SCAN+SOC single point with density of states (14 atoms, 3×3×3 k-mesh, 6×6×6 k-mesh for the density of states): 3.7 min on 16 vCPUs (Intel Xeon).", "Together these used 1.8 vCPU-hours."]}}